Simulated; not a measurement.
{"material": "amorphous Si₁O₀.₈N₀.₈ on monolayer WS₂", "family": "amorphous insulators on monolayer channels", "design": {"channel": "WS2", "host": "Si", "guest": null, "share": 0.5, "nitrogen": 0.5}, "what": "one periodic stack of amorphous Si₁O₀.₈N₀.₈ and monolayer WS₂, with two interfaces", "formula": "W12H8N44O44S24Si53", "method": "A stack is periodic, with one perfect trigonal prismatic sheet of 12 formula units between the two faces of a film of the insulator. The film was melted and quenched alone by the learned potential PET-MAD, with every mass set to 25 u, and four hydrogens on each face, which extra anions balance (two H₂O in an oxide). Restraints kept it within 21 Å, the anions apart, and each hydrogen on an anion near its face. That potential, with D3's dispersion, laid the sheet on the film and set the stack's height. Then r²SCAN+rVV10 relaxed its atoms for up to about eight steps at Γ, and r²SCAN at one other k-point lined up the sheet and the film's middle by the potentials at their atoms. The insulator's edges are medians over 5 cells of the glass alone, which PET-MAD quenched and r²SCAN relaxed. They are from PBE0 with 1/ε∞ of exact exchange, in one snapshot of PET-MAD's zero-point and 300 K vibrations. The sheet is cut from the 2H crystal, as r²SCAN+rVV10 relaxes that. Its edges are the free sheet's in HSE06, each moved as spin–orbit coupling moves r²SCAN's. The code is our DFT code, but for the crystal, the spin–orbit shifts and the glass's ε∞, which are VASP's.", "check_against_measurements": {"summary": "This method failed its check, against 20 barriers for holes by photoemission on MoS₂ and WS₂ of one or more layers. A change of insulator was 1.31 eV off (root mean square), where 0.5 was allowed and predicting no change gives 1.28. The values were 1.0 eV off, and the worst, one each of TiO₂ and ZnO, 2.5 eV. Three changes of channel on silica were 0.95 eV off, against 0.57. Six conduction edges by internal photoemission were from 0.4 eV too low to 1.4 eV too high. These figures are from before hydrogen was tethered to the anions in the melt. The channel's gap, which the barrier for electrons subtracts, is unchecked, as are the density, the permittivity and the bonds.", "properties": {}}, "caveats": ["The barriers rest on the dipoles of the film's faces, which the potential and the assumed amount of hydrogen set, and the standard errors leave that out. The potential feels no long-range field, and nothing keeps a film unpolarised. So a stack's barriers are for the film's middle, between faces whose own can differ by 2 eV. An insulator that is grown on a sheet may meet it quite differently, and its screening of the sheet's gap isn't included.", "A stack has a gap if r²SCAN gives it over 0.3 eV at its one k-point. The others are averaged in, and the mean is unsound if they are the majority.", "By our own rule, a cell is partly crystallised if its cations' strongest Bragg peak is over half a perfect crystal's. Glassy ones have 0.15 to 0.4 of it, and some lie between.", "The hybrid's gaps of these glasses can miss those of real films by about 2 eV either way. Silica's is 9.9 eV against a measured 8.9 (Afanas'ev and Stesmans, 2000).", "The quick quench leaves defects in some films, such as molecules of water, or silicon with under four anions."], "against_photoemission": "This very pair wasn't compared. In the check's SiO₂ on monolayer WS₂, the barrier for holes is 0.97 eV above one group's measured value. In the check's SiO₂ on multilayer WS₂, the insulator's conduction edge over the channel's valence edge is 0.59 eV above one group's measured value, and the barrier for holes is 0.85 eV above one group's measured value. Nitrogen moves the valence edge, and this design may miss by another amount.", "this_stack": {"electron_barrier_ev": 3.623, "hole_barrier_ev": 0.715, "r2scan_gap_at_one_k_point_ev": 0.178}, "mean_of_all_stacks": {"electron_barrier_ev": 2.392, "hole_barrier_ev": 1.946, "percent_with_a_gap": 81.25}, "partly_crystallised": false, "strongest_bragg_peak_of_the_cations": 0.172, "closest_pair_across_without_hydrogen": {"atoms": "S–N", "angstrom": 3.1}, "hydrogens_on_no_anion": 0, "oxygens_with_two_or_more_hydrogens": 0, "silicons_with_under_four_anions": 6, "quench_ps": 14.1, "structure_from_learned_potential": {"lattice_angstrom": [[10.97, 0.0, 0.0], [-5.485, 9.5, 0.0], [0.0, 0.0, 27.099]], "sites_fractional": [["W", 0.1917, 0.6648, 0.0535], ["S", 0.8578, 0.3308, 0.9957], ["S", 0.8617, 0.3325, 0.1101], ["W", 0.359, 0.9979, 0.0547], ["S", 0.0256, 0.6649, 0.9955], ["S", 0.0253, 0.6649, 0.1111], ["W", 0.1919, 0.1653, 0.0535], ["S", 0.8584, 0.8311, 0.9958], ["S", 0.8594, 0.8317, 0.1113], ["W", 0.3587, 0.4984, 0.0537], ["S", 0.0255, 0.164, 0.9954], ["S", 0.0254, 0.1655, 0.111], ["W", 0.5259, 0.8316, 0.0542], ["S", 0.1933, 0.4991, 0.9954], ["S", 0.1915, 0.498, 0.111], ["W", 0.526, 0.3323, 0.0547], ["S", 0.1937, 0.9987, 0.9961], ["S", 0.1909, 0.9984, 0.1105], ["W", 0.6924, 0.6648, 0.0539], ["S", 0.3601, 0.3318, 0.9964], ["S", 0.3578, 0.3318, 0.1116], ["W", 0.8589, 0.998, 0.0537], ["S", 0.526, 0.6649, 0.9965], ["S", 0.525, 0.6643, 0.1117], ["W", 0.6933, 0.1642, 0.0544], ["S", 0.3602, 0.833, 0.9967], ["S", 0.358, 0.8304, 0.1118], ["W", 0.859, 0.4987, 0.0534], ["S", 0.5265, 0.1647, 0.9988], ["S", 0.5268, 0.1655, 0.1123], ["W", 0.025, 0.8307, 0.0533], ["S", 0.691, 0.4974, 0.9961], ["S", 0.6936, 0.4996, 0.1116], ["W", 0.0263, 0.3314, 0.0529], ["S", 0.6918, 0.998, 0.9963], ["S", 0.6929, 0.9979, 0.112], ["O", 0.8655, 0.6241, 0.6563], ["Si", 0.4938, 0.2297, 0.4962], ["O", 0.5066, 0.998, 0.6196], ["N", 0.4627, 0.2411, 0.2306], ["Si", 0.8925, 0.8481, 0.3501], ["O", 0.613, 0.1689, 0.2861], ["O", 0.8742, 0.8884, 0.245], ["O", 0.4405, 0.6407, 0.4663], ["Si", 0.8639, 0.5067, 0.6933], ["O", 0.8442, 0.7944, 0.5937], ["N", 0.444, 0.6567, 0.3613], ["N", 0.0065, 0.8303, 0.7319], ["N", 0.7792, 0.3916, 0.2165], ["Si", 0.5033, 0.8583, 0.6], ["N", 0.7483, 0.2126, 0.8443], ["N", 0.8712, 0.1042, 0.4294], ["Si", 0.364, 0.9272, 0.5245], ["Si", 0.4387, 0.0372, 0.6666], ["O", 0.4571, 0.553, 0.796], ["Si", 0.3781, 0.4423, 0.7515], ["N", 0.4926, 0.8255, 0.7394], ["Si", 0.3416, 0.7434, 0.695], ["O", 0.7449, 0.5488, 0.3896], ["Si", 0.1892, 0.7825, 0.4328], ["Si", 0.5988, 0.3726, 0.753], ["Si", 0.3157, 0.1034, 0.2536], ["N", 0.0457, 0.8882, 0.3199], ["N", 0.1844, 0.8134, 0.7844], ["O", 0.1969, 0.2237, 0.6823], ["O", 0.287, 0.4973, 0.5427], ["N", 0.5816, 0.7946, 0.2678], ["O", 0.1478, 0.2219, 0.4687], ["Si", 0.3866, 0.2205, 0.8495], ["N", 0.763, 0.8076, 0.7849], ["O", 0.6275, 0.6597, 0.6458], ["Si", 0.745, 0.8407, 0.2874], ["N", 0.2113, 0.3309, 0.7702], ["N", 0.2916, 0.8705, 0.6871], ["Si", 0.6406, 0.3117, 0.2564], ["Si", 0.4582, 0.7364, 0.4176], ["O", 0.9595, 0.6929, 0.2432], ["O", 0.3846, 0.224, 0.4555], ["N", 0.5632, 0.6329, 0.5523], ["Si", 0.1563, 0.3283, 0.8308], ["Si", 0.8972, 0.8963, 0.7382], ["O", 0.6647, 0.8903, 0.5951], ["Si", 0.8732, 0.6631, 0.5981], ["O", 0.3985, 0.548, 0.7063], ["Si", 0.9816, 0.229, 0.465], ["O", 0.7688, 0.8896, 0.7023], ["Si", 0.3295, 0.202, 0.6965], ["N", 0.2695, 0.7808, 0.8749], ["Si", 0.0806, 0.1234, 0.525], ["Si", 0.0032, 0.7114, 0.7763], ["N", 0.8748, 0.8329, 0.4114], ["N", 0.4496, 0.3507, 0.7253], ["N", 0.992, 0.1845, 0.8337], ["N", 0.5005, 0.2052, 0.891], ["O", 0.654, 0.3468, 0.4835], ["N", 0.4165, 0.7201, 0.6413], ["Si", 0.3255, 0.1548, 0.5856], ["N", 0.732, 0.5144, 0.5696], ["O", 0.9926, 0.0651, 0.744], ["N", 0.532, 0.2743, 0.8057], ["N", 0.8123, 0.949, 0.3387], ["Si", 0.6847, 0.7558, 0.5941], ["O", 0.305, 0.6828, 0.2816], ["Si", 0.3773, 0.481, 0.3532], ["N", 0.763, 0.7094, 0.3153], ["O", 0.9025, 0.6892, 0.8234], ["Si", 0.5346, 0.9961, 0.7589], ["N", 0.466, 0.2941, 0.552], ["O", 0.9465, 0.4509, 0.6588], ["O", 0.4105, 0.6264, 0.8836], ["N", 0.3382, 0.0532, 0.3089], ["O", 0.7853, 0.6278, 0.4815], ["O", 0.2631, 0.07, 0.7353], ["Si", 0.9678, 0.5033, 0.466], ["N", 0.3242, 0.3378, 0.8592], ["O", 0.3172, 0.7503, 0.4235], ["Si", 0.2954, 0.913, 0.8312], ["N", 0.0365, 0.96, 0.5181], ["N", 0.0099, 0.4848, 0.2827], ["O", 0.083, 0.4531, 0.2354], ["Si", 0.191, 0.9018, 0.7295], ["N", 0.3806, 0.1509, 0.6457], ["Si", 0.6795, 0.5419, 0.3345], ["Si", 0.116, 0.8758, 0.5353], ["N", 0.2102, 0.8342, 0.4925], ["O", 0.6839, 0.5385, 0.7694], ["Si", 0.0846, 0.4452, 0.6738], ["N", 0.0226, 0.3961, 0.4557], ["O", 0.1581, 0.4186, 0.6263], ["N", 0.7289, 0.4545, 0.2945], ["O", 0.4082, 0.4462, 0.6161], ["Si", 0.836, 0.1405, 0.8182], ["O", 0.7134, 0.0234, 0.778], ["N", 0.6319, 0.5868, 0.8638], ["Si", 0.6617, 0.8554, 0.7494], ["N", 0.279, 0.9886, 0.5649], ["Si", 0.5544, 0.4698, 0.5687], ["Si", 0.2665, 0.6246, 0.8667], ["N", 0.5413, 0.1025, 0.716], ["Si", 0.1954, 0.9977, 0.3538], ["Si", 0.7761, 0.4909, 0.5089], ["O", 0.5059, 0.4597, 0.3315], ["N", 0.1957, 0.133, 0.3767], ["N", 0.2, 0.2111, 0.5739], ["O", 0.4878, 0.0774, 0.5012], ["N", 0.0095, 0.6512, 0.4297], ["O", 0.1953, 0.5918, 0.7025], ["N", 0.1589, 0.9946, 0.2284], ["O", 0.9715, 0.1845, 0.5251], ["N", 0.489, 0.914, 0.3392], ["Si", 0.4853, 0.0412, 0.3145], ["Si", 0.7862, 0.951, 0.4036], ["Si", 0.8566, 0.6752, 0.4272], ["Si", 0.5758, 0.1722, 0.8411], ["O", 0.7113, 0.3816, 0.711], ["O", 0.2442, 0.4341, 0.3131], ["Si", 0.0971, 0.2233, 0.727], ["O", 0.9531, 0.569, 0.7447], ["N", 0.4245, 0.8083, 0.5431], ["N", 0.1502, 0.4758, 0.8451], ["O", 0.2205, 0.8994, 0.3916], ["N", 0.4757, 0.0009, 0.8171], ["Si", 0.1808, 0.5211, 0.2846], ["O", 0.2662, 0.0464, 0.844], ["Si", 0.4544, 0.5188, 0.8554], ["Si", 0.2621, 0.2365, 0.4239], ["Si", 0.4239, 0.6484, 0.5244], ["O", 0.326, 0.3995, 0.4048], ["Si", 0.2443, 0.3812, 0.5867], ["Si", 0.4559, 0.765, 0.3126], ["O", 0.6199, 0.864, 0.4215], ["Si", 0.8851, 0.5233, 0.259], ["Si", 0.7394, 0.6548, 0.8128], ["O", 0.0165, 0.3025, 0.707], ["Si", 0.002, 0.8551, 0.2589], ["O", 0.0196, 0.7232, 0.5678], ["Si", 0.4611, 0.5932, 0.6523], ["H", 0.1456, 0.0111, 0.1921], ["H", 0.4569, 0.283, 0.1977], ["H", 0.8112, 0.3506, 0.1895], ["H", 0.549, 0.7506, 0.2341], ["H", 0.8138, 0.2971, 0.8655], ["H", 0.4609, 0.1407, 0.9205], ["H", 0.6745, 0.5949, 0.8976], ["H", 0.3212, 0.8226, 0.9075]]}, "structure_after_r2scan": {"lattice_angstrom": [[10.97, 0.0, 0.0], [-5.485, 9.5, 0.0], [0.0, 0.0, 27.099]], "sites_fractional": [["W", 0.2499, 0.6737, 0.0537], ["S", 0.9171, 0.3403, 0.996], ["S", 0.9186, 0.3415, 0.1116], ["W", 0.418, 0.0076, 0.0537], ["S", 0.0832, 0.6732, 0.9956], ["S", 0.0836, 0.6742, 0.1117], ["W", 0.2506, 0.1742, 0.0532], ["S", 0.9174, 0.8408, 0.9954], ["S", 0.9174, 0.8402, 0.1114], ["W", 0.417, 0.508, 0.0534], ["S", 0.0837, 0.1742, 0.9955], ["S", 0.0843, 0.1736, 0.1115], ["W", 0.5843, 0.841, 0.0537], ["S", 0.2497, 0.5071, 0.9956], ["S", 0.2507, 0.5077, 0.1117], ["W", 0.5846, 0.3412, 0.0537], ["S", 0.2511, 0.0072, 0.9955], ["S", 0.2509, 0.0075, 0.1109], ["W", 0.7506, 0.6741, 0.0533], ["S", 0.418, 0.3415, 0.9956], ["S", 0.4168, 0.3411, 0.111], ["W", 0.9175, 0.0072, 0.0536], ["S", 0.5837, 0.6745, 0.9956], ["S", 0.584, 0.6741, 0.1115], ["W", 0.7516, 0.1737, 0.0543], ["S", 0.4175, 0.8408, 0.9959], ["S", 0.4171, 0.8405, 0.1116], ["W", 0.9169, 0.5076, 0.0538], ["S", 0.5868, 0.1745, 0.9968], ["S", 0.5842, 0.1743, 0.1119], ["W", 0.0837, 0.8402, 0.0533], ["S", 0.7504, 0.507, 0.9954], ["S", 0.7505, 0.5088, 0.1113], ["W", 0.0844, 0.3407, 0.0537], ["S", 0.7509, 0.0077, 0.9959], ["S", 0.7512, 0.0065, 0.1119], ["O", 0.8495, 0.6212, 0.6563], ["Si", 0.4789, 0.227, 0.4961], ["O", 0.4935, 0.9966, 0.6205], ["N", 0.4515, 0.2402, 0.2306], ["Si", 0.8785, 0.8449, 0.3498], ["O", 0.5996, 0.1652, 0.2851], ["O", 0.8597, 0.8861, 0.2441], ["O", 0.4283, 0.6379, 0.4663], ["Si", 0.8487, 0.5041, 0.6932], ["O", 0.8295, 0.7918, 0.5943], ["N", 0.429, 0.6534, 0.3616], ["N", 0.9915, 0.8288, 0.7318], ["N", 0.7698, 0.3849, 0.2158], ["Si", 0.4896, 0.8573, 0.5999], ["N", 0.7329, 0.2083, 0.8457], ["N", 0.8571, 0.1037, 0.4289], ["Si", 0.3493, 0.9249, 0.5245], ["Si", 0.4251, 0.0363, 0.667], ["O", 0.44, 0.5501, 0.7965], ["Si", 0.3625, 0.44, 0.7514], ["N", 0.4779, 0.823, 0.7399], ["Si", 0.3267, 0.7412, 0.6947], ["O", 0.7342, 0.5468, 0.3881], ["Si", 0.1761, 0.7802, 0.433], ["Si", 0.5832, 0.3697, 0.7533], ["Si", 0.3016, 0.1022, 0.2535], ["N", 0.0313, 0.8827, 0.3195], ["N", 0.169, 0.8122, 0.7846], ["O", 0.1819, 0.2224, 0.6826], ["O", 0.2729, 0.4954, 0.5427], ["N", 0.5676, 0.7936, 0.2675], ["O", 0.1318, 0.2164, 0.4681], ["Si", 0.3718, 0.2183, 0.8503], ["N", 0.7478, 0.8057, 0.7846], ["O", 0.612, 0.6567, 0.6457], ["Si", 0.7316, 0.8403, 0.2873], ["N", 0.1958, 0.3284, 0.7707], ["N", 0.2781, 0.8697, 0.6877], ["Si", 0.6281, 0.308, 0.2557], ["Si", 0.4454, 0.7343, 0.4177], ["O", 0.9443, 0.6899, 0.2412], ["O", 0.3688, 0.2202, 0.4555], ["N", 0.5485, 0.6304, 0.5527], ["Si", 0.1416, 0.3256, 0.8311], ["Si", 0.8824, 0.8952, 0.7378], ["O", 0.6509, 0.8887, 0.5958], ["Si", 0.8583, 0.6602, 0.5978], ["O", 0.3838, 0.545, 0.7061], ["Si", 0.9679, 0.2261, 0.465], ["O", 0.7541, 0.8888, 0.702], ["Si", 0.3137, 0.1995, 0.6965], ["N", 0.2635, 0.7822, 0.875], ["Si", 0.0658, 0.1197, 0.525], ["Si", 0.9879, 0.7099, 0.776], ["N", 0.8595, 0.8299, 0.4109], ["N", 0.4338, 0.347, 0.7261], ["N", 0.9773, 0.1817, 0.8349], ["N", 0.4843, 0.2006, 0.8926], ["O", 0.6389, 0.3436, 0.4831], ["N", 0.4022, 0.7189, 0.6415], ["Si", 0.3107, 0.1524, 0.5855], ["N", 0.7178, 0.5121, 0.5691], ["O", 0.9769, 0.0637, 0.7444], ["N", 0.5188, 0.2749, 0.8076], ["N", 0.8001, 0.9479, 0.3384], ["Si", 0.6702, 0.7538, 0.5941], ["O", 0.2914, 0.6811, 0.2821], ["Si", 0.3639, 0.478, 0.3532], ["N", 0.7492, 0.7075, 0.3144], ["O", 0.8874, 0.6878, 0.8233], ["Si", 0.5193, 0.9931, 0.7592], ["N", 0.4519, 0.2915, 0.552], ["O", 0.9315, 0.4485, 0.6586], ["O", 0.3978, 0.6244, 0.8847], ["N", 0.3236, 0.0469, 0.3078], ["O", 0.7686, 0.6222, 0.4804], ["O", 0.2471, 0.0684, 0.7359], ["Si", 0.9536, 0.5005, 0.4647], ["N", 0.3087, 0.3351, 0.8601], ["O", 0.3046, 0.7483, 0.4243], ["Si", 0.2806, 0.9116, 0.8309], ["N", 0.0196, 0.9556, 0.5186], ["N", 0.9977, 0.4837, 0.2825], ["O", 0.0731, 0.4529, 0.2347], ["Si", 0.1762, 0.9008, 0.7292], ["N", 0.3651, 0.1483, 0.6459], ["Si", 0.6663, 0.5405, 0.3336], ["Si", 0.1016, 0.8736, 0.5355], ["N", 0.1957, 0.8323, 0.4925], ["O", 0.6673, 0.5362, 0.7696], ["Si", 0.0699, 0.4433, 0.6737], ["N", 0.0104, 0.3942, 0.4567], ["O", 0.1434, 0.4166, 0.6263], ["N", 0.7141, 0.4539, 0.2922], ["O", 0.3927, 0.443, 0.6162], ["Si", 0.8215, 0.1384, 0.8183], ["O", 0.6982, 0.0216, 0.7782], ["N", 0.6172, 0.5844, 0.8637], ["Si", 0.6469, 0.8533, 0.7489], ["N", 0.2646, 0.9861, 0.5651], ["Si", 0.5398, 0.4674, 0.5682], ["Si", 0.2547, 0.6231, 0.8665], ["N", 0.5257, 0.1013, 0.7171], ["Si", 0.1814, 0.9928, 0.3532], ["Si", 0.7621, 0.4872, 0.5082], ["O", 0.4927, 0.4572, 0.3313], ["N", 0.1833, 0.1299, 0.3754], ["N", 0.1854, 0.2086, 0.5738], ["O", 0.4727, 0.0747, 0.5011], ["N", 0.996, 0.6496, 0.4297], ["O", 0.1804, 0.5899, 0.7027], ["N", 0.1426, 0.9955, 0.2283], ["O", 0.9571, 0.1812, 0.525], ["N", 0.479, 0.9128, 0.3393], ["Si", 0.4721, 0.0373, 0.3137], ["Si", 0.7735, 0.9506, 0.4033], ["Si", 0.843, 0.6729, 0.4267], ["Si", 0.5609, 0.1699, 0.842], ["O", 0.697, 0.3788, 0.7119], ["O", 0.2332, 0.432, 0.3121], ["Si", 0.0818, 0.2218, 0.7271], ["O", 0.9376, 0.567, 0.7448], ["N", 0.4111, 0.8067, 0.543], ["N", 0.1363, 0.4736, 0.8459], ["O", 0.2074, 0.8955, 0.3911], ["N", 0.4613, 0.9995, 0.8174], ["Si", 0.168, 0.5187, 0.2846], ["O", 0.2512, 0.0439, 0.8449], ["Si", 0.4394, 0.5158, 0.8556], ["Si", 0.247, 0.2322, 0.4232], ["Si", 0.4102, 0.6467, 0.5243], ["O", 0.3112, 0.3957, 0.4047], ["Si", 0.2292, 0.3787, 0.5864], ["Si", 0.4424, 0.7628, 0.313], ["O", 0.607, 0.8625, 0.4211], ["Si", 0.8721, 0.5211, 0.2583], ["Si", 0.7242, 0.6532, 0.8125], ["O", 0.0017, 0.3018, 0.7077], ["Si", 0.9869, 0.8522, 0.2585], ["O", 0.006, 0.7212, 0.5683], ["Si", 0.4455, 0.5908, 0.6518], ["H", 0.1192, 0.0264, 0.196], ["H", 0.4445, 0.2882, 0.1995], ["H", 0.8096, 0.3352, 0.1958], ["H", 0.5335, 0.7368, 0.2359], ["H", 0.798, 0.2935, 0.8665], ["H", 0.4397, 0.1316, 0.9207], ["H", 0.6612, 0.6032, 0.8977], ["H", 0.335, 0.8311, 0.9027]]}, "definitions": "The barrier for holes is the channel's valence edge less the insulator's, and that for electrons is the insulator's conduction edge less the channel's. By our own rule, the glass's valence edge passes over one filled level for every 20 anions, which in oxides usually puts it 0.2 to 0.7 eV under the highest, and with nitrogen can put it further. Its conduction edge passes over up to as many empty levels that are spread over fewer than ten atoms.", "run_times": ["r²SCAN and HSE06 on the channel in our DFT code, 2 runs (3 to 12 atoms): 22 to 28 s each on 16 vCPUs (AMD EPYC, Intel Xeon).", "melt, quench and vibrations of the glass with PET-MAD, 6 runs (125 atoms): 1,807 to 3,124 s each on 4 vCPUs (AMD EPYC).", "r²SCAN relaxation of the glass in our DFT code, 5 runs (125 atoms): 89 to 434 s each on 16 vCPUs (AMD EPYC).", "levels of the glass in our DFT code, once with HSE06 and twice with dielectric-dependent PBE0, 5 runs (125 atoms): 281 to 481 s each on 16 vCPUs (AMD EPYC, Intel Xeon).", "r²SCAN relaxation of the glass in our DFT code, with no result: 279 s on 16 vCPUs (AMD EPYC).", "melt and quench of the film with PET-MAD, 16 runs (149 atoms): 1,593 to 3,053 s each on 4 vCPUs (AMD EPYC, Intel Xeon).", "relaxation of the sheet on the film with PET-MAD and D3, 16 runs (185 atoms): 352 to 789 s each on 4 vCPUs (AMD EPYC, Intel Xeon).", "r²SCAN+rVV10 relaxation of the stack in our DFT code, 16 runs (185 atoms): 47 to 224 s each on 16 vCPUs (AMD EPYC, Intel Xeon)."]}